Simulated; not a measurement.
{"formula": "Ti4MnCo3", "space_group": "P4/mmm", "property": "orbital make-up of the electronic states", "method": {"name": "r²SCAN, with Löwdin's projections of the states", "program": "our DFT code", "known_error": "In our tests on 61 crystals, our DFT code and VASP agreed within 0.05 eV on a centre and 1 point on a share nine times in ten, but another choice of orbitals often changes a share by 10 to 60% of itself, and typically moves a centre by 0.1 eV, or by 0.3 for an early metal's d and 0.7 for a metal's p."}, "notes": ["Our DFT code projects the states on free atoms' orbitals, made orthogonal by Löwdin's method, and our own script averages over energy, so counts and shares are approximate.", "A shell's centre is the mean energy of the middle 80% of its filled states, over all its element's atoms, and its marks are the means around their 10% and 90% points. Its count includes its share of the bonds, so a formally empty shell has one too.", "Energies are from the Fermi level, and states are counted down to −12 eV, or −17 for Ti 3d. A shell may have gaps between its marks, so its centre is a mean and needn't be a level. Weight in a distant band can pull a mark far out, and the centre too.", "Densities of states are of both spins, and are converged to about 5%, except beside narrow peaks and in dips. Those at the Fermi level are averaged over about 0.1 eV, so beside a steep edge they take in its tail.", "The rest of the states lies in shells that aren't named, such as most elements' outer s, or in no orbital, as between the atoms. Most metals' empty p shells aren't projected on, so their neighbours' counts and shares take in part of that weight.", "The remaining notes are on the crystal's structure and ground state.", "r²SCAN can give a metal moments that are too large, or that the real one lacks, and can choose the wrong order."], "structure": {"cell": {"a": 2.974, "c": 11.937}, "sites": [["Ti", "2g", 0, 0, 0.12], ["Ti", "2g", 0, 0, 0.3734], ["Mn", "1c", 0.5, 0.5, 0], ["Co", "1d", 0.5, 0.5, 0.5], ["Co", "2h", 0.5, 0.5, 0.251]], "relaxed_in": "r²SCAN", "starting_structure": "a calculated one from the Alexandria database"}, "values": {"filled_shells": {"Ti 3d": {"electrons_per_atom": 2.9, "centre_eV": -2.19, "lower_mark_eV": -4.0, "upper_mark_eV": -0.7}, "Mn 3d": {"electrons_per_atom": 6.0, "centre_eV": -1.4, "lower_mark_eV": -2.9, "upper_mark_eV": -0.5}, "Co 3d": {"electrons_per_atom": 7.8, "centre_eV": -2.52, "lower_mark_eV": -3.9, "upper_mark_eV": -1.3}}, "states_at_the_fermi_level_per_eV_per_atom": 0.46, "mean_states_per_eV_per_atom_in_ranges_from_the_fermi_level": {"−1.5 to 0 eV": 1.04, "−0.3 to 0 eV": 0.49, "0 to 0.3 eV": 0.52, "0 to 1.5 eV": 1.04}, "shares_at_the_fermi_level_percent": {"Ti 3d": 53, "Co 3d": 15, "Mn 3d": 9, "the rest": 23}, "states_at_the_fermi_level_per_eV_per_atom_of_its_element": {"Ti 3d": 0.49, "Mn 3d": 0.34, "Co 3d": 0.18}}, "ground_state": {"method": "r²SCAN", "program": "our DFT code", "energy_above_hull_meV_per_atom": 0, "magnetic_order": "ferromagnetic"}, "notes_on_the_results": {"notes": ["Within 1.5 eV of the Fermi level the density of states, per eV and atom and averaged over about 0.1 eV, is highest (2.06) at the lower end of that range. Within 1.5 eV of the Fermi level it is lowest (0.43) at −0.05 eV."]}, "run_times": {"this_property": ["Our DFT code, r²SCAN single point with density of states (8 atoms, 432 k-points, 2,904-point k-mesh for the density of states, spin-polarised): 40 s on 16 vCPUs (AMD EPYC)."]}}